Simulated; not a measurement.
{"formula": "Na3LiAt4", "space_group": "Cmmm", "property": "refractive index and optical absorption", "method": {"name": "r²SCAN+rVV10 by independent particles, moved to HSE06's gap, without excitons, local fields, phonons or spin–orbit coupling", "program": "dft", "known_error": "In our tests on 54 crystals with direct gaps over 1.2 eV, it missed the refractive index measured below the gap by 3% on average, while Abbe numbers were about a quarter too high, and absorption near the edge was often only half the measured."}, "notes": ["The onsets rest on HSE06's gap, which is too narrow in such halides, and leave out excitons, which lower a real edge and so take back part of that error. In our tests on five, that gap lay from 1.5 eV under the measured edge of absorption to 0.3 above it.", "The remaining notes are on the crystal's structure and ground state.", "Nearly all the compounds of At from which the hull is built are copies of like elements' compounds, so a missing competing phase is likelier than usual.", "Spin–orbit coupling, left out unless a result names it, is strong in At. In our r²SCAN tests it raised four astatides' formation energies by 0.2 eV per At atom, lowered KAtF₄'s by as much, and narrowed the astatides' gaps by up to 0.9 eV.", "The gap in r²SCAN+rVV10 is typically 20 to 30% too narrow, by our tests.", "With spin–orbit coupling a gap in r²SCAN+rVV10 is usually too narrow, so it needn't be nearer the real one than the gap without."], "caution": "Some of these results are doubtful; see the notes after them.", "values": {"refractive_index_at_long_wavelengths": 2.03, "electronic_permittivity": 4.1, "refractive_index_at_589_nm": 2.11, "birefringence_at_long_wavelengths": 0.0, "birefringence_at_589_nm": 0.001, "abbe_number": 17, "onset_of_direct_absorption_at_1_per_μm_eV": 3.46, "onset_above_band_gap_eV": 0.02, "onset_of_direct_absorption_at_10_per_μm_eV": 4.46, "direct_absorption_at_589_nm_per_μm": 0, "efficiency_of_an_ideal_solar_cell_0.5_μm_thick_by_direct_absorption_percent": 1.4}, "structure": {"cell": {"a": 9.193, "b": 12.975, "c": 4.58}, "sites": [["Na", "2a", 0, 0, 0], ["Na", "4f", 0.25, 0.25, 0.5], ["Li", "2b", 0.5, 0, 0], ["At", "4h", 0.2612, 0, 0.5], ["At", "4i", 0, 0.256, 0]], "relaxed_in": "r²SCAN+rVV10", "starting_structure": "a guess, made by putting other elements into another crystal's structure, with its cell estimated from like compounds, by learned potentials and a fit to DFT's volumes"}, "ground_state": {"method": "r²SCAN+rVV10", "program": "dft", "energy_above_hull_meV_per_atom": 7, "magnetic_order": "none"}, "notes_on_the_results": {"notes": ["Every transition is moved up by 0.21 eV, which makes the least direct gap 3.44 eV, as in HSE06. That is also its band gap.", "The transition across r²SCAN+rVV10's least direct gap, at Γ, is allowed: its Kane energy 2|p|²/m is 12.70 eV, as a mean over polarisations. That is summed over the 3 transitions within about 0.03 eV of the lowest.", "The polarisations' onsets lie close together: their spread, from where one reaches 1 per μm to where all do, is 0.01 eV.", "Up to 10 eV, the mean ε₂, smoothed by 0.1 eV, has peaks of 9.6 at 6.3 eV and 7.8 at 7.8 eV.", "Spin–orbit coupling, which is left out, narrows the least direct gap by 1.00 eV, and may move the onsets by as much. The Abbe number would be lower, with the edge so near to blue light. A solar cell's efficiency could be far from this one."]}, "run_times": {"this_property": ["HSE06 single point (8 atoms, 16 k-points): 11 s on 16 vCPUs (Intel Xeon).", "r²SCAN+rVV10 single point with independent-particle optics, 2 runs (8 atoms, 54 k-points): 35 s (1 k-point for the optics, 20 empty bands) and 4.0 min (48 empty bands, k·p interpolation between the k-points) on 4 vCPUs (Intel Xeon).", "Together these used 21 vCPU-minutes."]}}